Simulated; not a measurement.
{"formula": "In4Sb3P", "space_group": "Pmm2", "property": "a calculation that gave no result", "of": {"calculation": "the Boltzmann equation for a metal", "settings": {"spin-orbit": true, "functional": "PBEsol"}}, "method": {"name": "An attempt at harmonic phonons and their coupling to the electrons by linear response in PBEsol, with spin–orbit coupling, and then at the Boltzmann equation", "program": "dft"}, "caution": "The crystal's structure or ground state is in some doubt; see the notes after the results.", "structure": {"cell": {"a": 4.493, "b": 9.01, "c": 6.352}, "sites": [["In", "1a", 0, 0, 0], ["In", "1b", 0, 0.5, 0.047], ["In", "2h", 0.5, 0.2686, 0.4993], ["Sb", "1c", 0.5, 0, 0.264], ["Sb", "2g", 0, 0.261, 0.7627], ["P", "1d", 0.5, 0.5, 0.2613]], "relaxed_in": "r²SCAN+rVV10", "starting_structure": "a calculated one, made by putting other elements into a structure from the Materials Project or the Crystallography Open Database and relaxing it with the learned potential PET-OMat"}, "ground_state": {"method": "r²SCAN+rVV10", "program": "dft", "energy_above_hull_meV_per_atom": 25, "magnetic_order": "none"}, "notes_on_the_results": {"notes": ["No value is given. The calculation couldn't be completed. There were 2 runs, in which the phonons' mesh, the k-points and the Fermi surface's mesh stood for supercells of the following widths. At 11, 33 and 88 Å, the run couldn't be completed. At 13, 38 and 102 Å, the same happened. For the linear response, the crystal was first relaxed again in PBEsol, where its volume is 0.2% smaller. The second relaxation and the linear response have no dispersion forces. The second relaxation has no spin–orbit coupling.", "The remaining notes are on the crystal's structure and ground state.", "The ground state's bands, in r²SCAN+rVV10, touch or overlap only slightly, and that functional can close a real gap."]}, "run_times": {"this_calculation": ["PBEsol single point, 2 runs (8 atoms): 6 s (36 k-points) and 23 s (360 k-points) on 4 vCPUs (AMD EPYC).", "PBEsol relaxation (8 atoms, 140 k-points, 4 steps): 19 s on 4 vCPUs (AMD EPYC).", "PBEsol+SOC DFPT electron–phonon coupling with its ground state, Boltzmann resistivity and Eliashberg equations, stopped by an error, 2 runs (8 atoms): 69 min (162 k-points, 6-point q-mesh) and 93 min (216 k-points, 8-point q-mesh) on 60 vCPUs (Intel Xeon).", "Together these used 162 vCPU-hours."]}}